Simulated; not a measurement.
{"formula": "Cu2MgSiS4", "space_group": "I-42m", "property": "elastic stiffness", "method": {"name": "r²SCAN, from the stresses under strains of about 1% with the atoms relaxed, at 0 K", "program": "dft", "known_error": "In our tests of r²SCAN on semiconductors and insulators without moments, the bulk modulus was typically 6% from the measured one (167 crystals), and the shear modulus 4%, mostly too high (57)."}, "notes": ["The constants are the independent ones, in Voigt's notation, with x along a and y in the plane of a and b.", "The first three moduli are a polycrystal's, as Hill's means of Reuss's and Voigt's bounds, and they give the sound speeds and the Debye temperature. The hydrostatic bulk modulus is a single crystal's, in the limit of zero pressure. The minimum conductivity is Cahill's estimate of what vibrations alone would carry in the same solid fully disordered, at high temperature, and isn't the crystal's.", "An elastically stable crystal can still have unstable vibrations.", "The remaining notes are on the crystal's structure and ground state.", "r²SCAN puts Cu's and Ag's filled d levels too high, so such a compound's gap is typically 0.6 to 1.1 eV too narrow, and can close."], "values": {"bulk_modulus_GPa": 81.4, "shear_modulus_GPa": 32.3, "young_modulus_GPa": 85.6, "poisson_ratio": 0.32, "elastically_stable": true, "elastic_constants_GPa": {"C11": 113, "C12": 72.1, "C13": 66.0, "C33": 101, "C44": 44.2, "C66": 43.4}, "density_g_per_cm3": 3.44, "hydrostatic_bulk_modulus_GPa": 81.1, "bulk_modulus_bounds_GPa": [81.1, 81.7], "shear_modulus_bounds_GPa": [30.1, 34.6], "universal_anisotropy_index": 0.75, "bulk_over_shear_modulus": 2.52, "young_moduli_along_x_y_z_GPa": [57.9, 57.9, 53.8], "linear_compressibilities_along_x_y_z_per_TPa": [3.5, 3.5, 5.34], "longitudinal_sound_speed_km_per_s": 6.02, "transverse_sound_speed_km_per_s": 3.07, "mean_sound_speed_km_per_s": 3.44, "debye_temperature_K": 386, "minimum_lattice_thermal_conductivity_W_per_m_K": 0.96}, "measured": ["Measured on Cu2MgSiS4 (phase not stated): density 3.392 g/cm³ (X-ray density, orthorhombic).", "Measured on Cu2MgSiS4 (orthorhombic, Pmn21): density 3.392 g/cm³ (from X-ray cell)."], "structure": {"cell": {"a": 5.391, "c": 10.228}, "sites": [["Cu", "4d", 0, 0.5, 0.25], ["Mg", "2a", 0, 0, 0], ["Si", "2b", 0, 0, 0.5], ["S", "8i", 0.2249, 0.2249, 0.3742]], "relaxed_in": "r²SCAN", "starting_structure": "a calculated one from the Open Quantum Materials Database"}, "ground_state": {"method": "r²SCAN", "program": "dft", "energy_above_hull_meV_per_atom": 3, "magnetic_order": "none"}, "run_times": {"this_property": ["r²SCAN relaxation in a fixed cell for the elastic constants, 2 runs (8 atoms, 147 k-points, 5 steps): 12 to 18 s each on 16 vCPUs (AMD EPYC).", "r²SCAN relaxation in a fixed cell for the elastic constants, 3 runs (8 atoms, 147 k-points): from 10 s (1 step) to 38 s (6 steps) on 4 vCPUs (AMD EPYC), summing to 79 s.", "Together these used 13 vCPU-minutes."]}}